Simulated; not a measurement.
{"formula": "GaS", "space_group": "P6_3/mmc", "property": "the elastic constants, and the bulk, shear and Young's moduli", "method": {"name": "small strains, starting from the crystal as relaxed in r²SCAN+D4", "program": "our DFT code", "run_in": "r²SCAN+D4", "as_run": ["Our DFT code strained the relaxed crystal, in r²SCAN+D4."], "by_quantity": ["bulk modulus: r²SCAN+D4, Hill's mean"], "in_general": "The cell is strained slightly along each independent direction, its atoms are relaxed, and the elastic constants are read from the stresses, in the ground state's own method and magnetic order. The moduli are Hill's means for a dense polycrystal at 0 K. They say how a perfect crystal gives at first, and nothing of when it yields or breaks. Our DFT code, VASP or ABINIT gives the forces and stresses, and our own scripts fit the constants to them. Outside our DFT code they also relax the atoms, and they correct VASP's stress for its cutoff."}, "notes": ["Our DFT code strained the relaxed crystal, in r²SCAN+D4."], "caution": "Some of these results are doubtful; see the notes after them.", "structure": {"cell": {"a": 3.58, "c": 15.59}, "sites": [["Ga", "4f", "1/3", "2/3", 0.1719], ["S", "4f", "1/3", "2/3", 0.6034]], "relaxed_in": "r²SCAN+D4", "starting_structure": "a measured one from the Crystallography Open Database"}, "values": {"bulk_modulus_in_GPa": 35, "shear_modulus_in_GPa": 22, "Young's_modulus_in_GPa": 55}, "notes_on_the_results": {"notes": ["Elastic constants in GPa (atoms relaxed under strains of about 1%, x along a and y in the plane of a and b): C₁₁ = 123, C₁₂ = 32.1, C₁₃ = 9.5, C₃₃ = 35.3, C₄₄ = 9.3.", "A polycrystal, by Hill's mean: bulk modulus 35.4 GPa, shear modulus 22.2 GPa, Young's modulus 55.2 GPa, Poisson's ratio 0.24. The crystal is so anisotropic that the mean is only a rough guide, since Reuss's and Voigt's bounds put the bulk modulus between 28.2 and 42.7 GPa and the shear modulus between 16.2 and 28.2 GPa.", "A scan of these strained cells with the program dftd4 found no sharp step in D4."]}, "run_times": {"this_calculation": ["Our DFT code, r²SCAN+D4 relaxation in a fixed cell for the elastic constants, 3 runs (8 atoms, 128 k-points): from 6 s (1 step) to 19 s (4 steps) on 4 vCPUs (Intel Xeon), summing to 35 s.", "Our DFT code, r²SCAN+D4 relaxation in a fixed cell for the elastic constants, 2 runs (8 atoms, 128 k-points): 12 s (4 steps) and 48 s (5 steps) on 16 vCPUs (Intel Xeon).", "dftd4, D4 dispersion coefficients under strain (8 atoms): 2 s on 4 vCPUs (AMD EPYC).", "Together these used 18 vCPU-minutes."]}}